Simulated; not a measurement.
{"formula": "Ni5Al3Si2", "space_group": "Cmcm", "property": "relaxed structure and formation energy", "method": {"name": "r²SCAN", "program": "dft", "known_error": "On alloys and other crystals with few anions or none in our tests, it missed measured formation enthalpies by 0.05 eV per atom and volumes by 1.5% on average. Its competing phases and elements may have used any of our builds. Put on one zero, their energies agreed within 0.13 meV per atom in nine of ten, but about one magnetic run in fifty ended in another state."}, "notes": ["A learned potential took the relaxation's first steps, and DFT finished it. No distortion of lower symmetry was looked for, except any that an order of spins or orbitals brings, so the crystal may be unstable against one.", "The hull is built from a list of measured and predicted phases of these elements, in the same method. Most of those were relaxed by a learned potential and then loosely by DFT, which in a few left the potential's cell as it was.", "In our tests the cohesive energies of 22 transition metals missed by 0.4 eV per atom on average, and a compound carries its elements' errors in proportion.", "The states at the Fermi level are averaged over about 0.1 eV.", "A label such as Ni1 counts that element's sites, in the structure's order.", "The formation energy is relative to ferromagnetic fcc Ni, fcc Al and diamond Si.", "Our list of phases has no other structure of this formula, so none was compared."], "structure": {"cell": {"a": 3.784, "b": 11.869, "c": 10.815}, "sites": [["Ni", "4c", 0, 0.338, 0.25], ["Ni", "8f", 0, 0.1585, 0.1348], ["Ni", "8f", 0, 0.4819, 0.6353], ["Al", "4a", 0, 0, 0], ["Al", "8f", 0, 0.3315, 0.0192], ["Si", "4c", 0, 0.7116, 0.25], ["Si", "4c", 0, 0.9602, 0.25]], "relaxed_in": "r²SCAN", "before_relaxation": {"source": "a guess, made by putting other elements into a known structure and scaling its cell", "space_group": "Cmcm", "cell": {"a": 3.798, "b": 11.804, "c": 10.849}, "sites": [["Ni", "4c", 0, 0.3396, 0.25], ["Ni", "8f", 0, 0.1593, 0.1319], ["Ni", "8f", 0, 0.4795, 0.6319], ["Al", "4a", 0, 0, 0], ["Al", "8f", 0, 0.3313, 0.0232], ["Si", "4c", 0, 0.7107, 0.25], ["Si", "4c", 0, 0.9626, 0.25]]}}, "values": {"formation_energy_eV_per_atom": -0.572, "energy_above_hull_meV_per_atom": 30, "cohesive_energy_eV_per_atom": 4.91, "band_gap_eV": 0.0, "states_at_fermi_level_per_eV_per_atom": 0.33, "unenhanced_sommerfeld_coefficient_mJ_per_K2_per_mol_of_atoms": 0.77, "density_g_per_cm3": 5.89, "volume_Å3_per_atom": 12.14, "magnetic_order": "none", "dimensions_of_bonding": 3, "is_polar": false, "nearest_neighbours_Å": {"Ni–Si": 2.35, "Ni–Al": 2.38}, "neighbours": {"Ni1": "4 Si (2 at 2.38 and 2 at 2.41 Å), 4 Ni at 2.47 Å and 2 Al at 2.50 Å", "Ni2": "3 Si (2 at 2.35 and 1 at 2.66 Å), 4 Al (1 at 2.38, 1 at 2.40 and 2 at 2.52 Å) and 4 Ni (1 at 2.47, 1 at 2.49 and 2 at 2.52 Å)", "Ni3": "3 Si (2 at 2.36 and 1 at 2.61 Å), 4 Al (2 at 2.40, 1 at 2.45 and 1 at 2.55 Å) and 4 Ni (1 at 2.47, 1 at 2.48 and 2 at 2.52 Å)", "Al1": "6 Ni (2 at 2.38 and 4 at 2.40 Å), 2 Si at 2.74 Å and 4 Al at 2.76 Å", "Al2": "6 Ni at 2.40 to 2.55 Å, 4 Al (2 at 2.74 and 2 at 2.76 Å) and 1 Si at 2.96 Å", "Si1": "8 Ni (4 at 2.35, 2 at 2.41 and 2 at 2.61 Å), 1 Si at 2.95 Å and 2 Al at 2.96 Å", "Si2": "8 Ni (4 at 2.36, 2 at 2.38 and 2 at 2.66 Å) and 2 Al at 2.74 Å"}, "lowest_mixture_of_other_formulas": [{"formula": "Ni2AlSi", "space_group": "P6_3/mmc", "share_of_atoms": 0.8, "formation_energy_eV_per_atom": -0.584, "structure_is_from": "Alexandria"}, {"formula": "NiAl", "space_group": "Pm-3m", "share_of_atoms": 0.2, "formation_energy_eV_per_atom": -0.676, "structure_is_from": "the Materials Project"}], "energy_above_that_mixture_meV_per_atom": 30}, "notes_on_the_results": {"notes": ["No lower state came from starting with parallel spins."]}, "run_times": {"relaxation_and_ground_state": ["The learned potential PET-OMat, first guess at the structure, which DFT may not use (20 atoms): 11 s on 4 vCPUs (AMD EPYC).", "r²SCAN single point, 2 runs (20 atoms): 30 s (162 k-points, light settings) and 37 s (48 k-points, spin-polarised) on 4 vCPUs (Intel Xeon).", "r²SCAN single point, 3 runs (20 atoms): from 9 s to 24 s (both of those: 162 k-points, spin-polarised, light settings) on 16 vCPUs, summing to 48 s.", "r²SCAN relaxation, 2 runs (20 atoms): 18 s (180 k-points, 6 steps) and 23 s (432 k-points, 4 steps) on 16 vCPUs (Intel Xeon).", "r²SCAN single point with band energies (20 atoms, 192 k-points, bands at 181 k-points): 43 s on 16 vCPUs (Intel Xeon).", "Together these used 40 vCPU-minutes."]}}